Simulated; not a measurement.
{"formula": "CsCeS2Cl", "space_group": "P2_1/m", "property": "orbital make-up of the electronic states", "method": {"name": "r²SCAN+rVV10, with Löwdin's projections of the states", "program": "our DFT code", "known_error": "In our tests on 61 crystals, our DFT code and VASP agreed within 0.05 eV on a centre and 1 point on a share nine times in ten, but another choice of orbitals often changes a share by 10 to 60% of itself, and typically moves a centre by 0.1 eV, or by 0.3 for an early metal's d and 0.7 for a metal's p."}, "notes": ["Our DFT code projects the states on free atoms' orbitals, made orthogonal by Löwdin's method, and our own script averages over energy, so counts and shares are approximate.", "A shell's centre is the mean energy of the middle 80% of its filled states, over all its element's atoms, and its marks are the means around their 10% and 90% points. Its count includes its share of the bonds, so a formally empty shell has one too.", "Energies are from the valence-band top, and states are counted down to −12 eV, or −17 for Cs 5p, Ce 5d, S 3p and Cl 3p. A shell may have gaps between its marks, so its centre is a mean and needn't be a level. Weight in a distant band can pull a mark far out, and the centre too.", "The shares of the highest filled and the lowest empty state are means over any states that are degenerate with them. Those within 0.3 eV can differ, since a flatter band nearby can outweigh that state.", "The rest of the states lies in shells that aren't named, such as most elements' outer s, or in no orbital, as between the atoms. Most metals' empty p shells aren't projected on, so their neighbours' counts and shares take in part of that weight.", "The empty d shell of Cs isn't projected on, so the other atoms' shares take in part of that weight.", "The d shell of Ce is wide enough to take in part of the neighbours' states, so its weight in the filled states can be too high.", "These states are calculated without spin–orbit coupling, which would split Ce 4f and Cs 5p.", "The remaining notes are on the crystal's structure and ground state.", "The gap in r²SCAN+rVV10 is typically 20 to 30% too narrow, by our tests."], "caution": "The crystal's structure or ground state is in some doubt; see the notes after the results.", "values": {"filled_shells": {"Cs 5p": {"electrons_per_atom": 6.0, "centre_eV": -6.99, "lower_mark_eV": -7.3, "upper_mark_eV": -6.7}, "Ce 5d": {"electrons_per_atom": 2.1, "centre_eV": null, "lower_mark_eV": null, "upper_mark_eV": -0.7}, "Ce 4f": {"electrons_per_atom": 1.0, "centre_eV": -0.54, "lower_mark_eV": -1.6, "upper_mark_eV": -0.1}, "S 3p": {"electrons_per_atom": 4.6, "centre_eV": -1.02, "lower_mark_eV": -2.2, "upper_mark_eV": -0.2}, "Cl 3p": {"electrons_per_atom": 5.5, "centre_eV": -2.04, "lower_mark_eV": -2.6, "upper_mark_eV": -1.3}}, "shares_within_0.3_eV_of_the_valence_band_top_percent": {"S 3p": 75, "Ce 4f": 17, "Ce 5d": 3, "Cl 3p": 2, "the rest": 3}, "shares_within_0.3_eV_of_the_conduction_band_bottom_percent": {"Ce 4f": 97, "S 3p": 1, "Ce 5d": 1, "Cl 3p": 1, "the rest": 1}, "shares_of_the_highest_filled_state_percent": {"S 3p": 70, "Ce 4f": 24, "Ce 5d": 2, "Cl 3p": 2, "the rest": 2}, "shares_of_the_lowest_empty_state_percent": {"Ce 4f": 99}}, "structure": {"cell": {"a": 8.644, "b": 4.109, "c": 9.373, "beta": 98.68}, "sites": [["Cs", "2e", 0.1663, 0.25, 0.2878], ["Ce", "2e", 0.672, 0.25, 0.1373], ["S", "2e", 0.1444, 0.25, 0.9027], ["S", "2e", 0.54, 0.25, 0.8477], ["Cl", "2e", 0.7798, 0.25, 0.4198]], "relaxed_in": "r²SCAN+rVV10", "starting_structure": "a calculated one from the Alexandria database"}, "ground_state": {"method": "r²SCAN+rVV10", "program": "our DFT code", "energy_above_hull_meV_per_atom": 113, "magnetic_order": "none"}, "notes_on_the_results": {"notes": ["Part of Ce 5d lies far down, among the s bands, which pull its lower mark down to −11.1 eV, and can pull its centre too, which comes out at −2.95 eV, so neither is given as a value.", "The highest energy at which Cs 5p holds most of the states is −6.64 eV, and the next band begins 3.95 eV above that.", "The remaining notes are on the crystal's structure and ground state.", "The crystal's relaxation moved far from the starting structure."]}, "run_times": {"this_property": ["Our DFT code, r²SCAN+rVV10 single point with density of states (10 atoms, 54 k-points, 588-point k-mesh for the density of states): 16 s on 16 vCPUs (AMD EPYC)."]}}